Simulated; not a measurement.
{"material": "amorphous SiO₂/largely crystalline HfO₂ with an oxide layer of 50% Nd and 50% P", "family": "dipole layers between amorphous silica and largely crystalline hafnia", "design": {"dopant": "Nd", "codopant": "P", "share": 50}, "added_cations_1e14_per_cm2": {"Nd": 3.63, "P": 3.63}, "method": "Learned potentials made this structure. NEP89 quenched the two films, and PET-MAD relaxed them, and then, with every mass set to 25 u, melted the middle of the stack at 5000 K, held it at 3200 K for 4.5 ps, cooled it to 1400 K in 9 ps and then to 100 K, and relaxed it. r²SCAN in our DFT code at 500 eV (PAW, Γ point, dipole correction) then relaxed it for up to 12 steps, towards 0.12 eV/Å. Atoms tagged 0 stayed where the potentials put them, and those tagged 2 moved as one body. The undoped stacks' and crystalline oxides' values were calculated beforehand in our DFT code, with the same PAW files. A threshold shift is the vacuum step of a blank, which is the same stack with a layer of HfO₂, less this stack's. The learned potential is poor for open 4f shells, so it melted La in place of Nd, and only the DFT relaxation tells the two apart. There Nd is trivalent, with its 4f electrons held in the core, so their levels are left out of the gap. In trials with P alone, no chain of bonds joined the silica to the hafnia in 3 of 16 cells. The shift of such a cell is that of two separate faces with the oxide between them, and not of a bonded gate stack.", "check_against_measurements": "This method missed its check: for six elements, differences between mean shifts were 0.32 V off, where 0.25 was allowed and predicting no change gives 0.44. That supports a large change's direction, and not its size. The other quantities are unchecked. No measured shift was compared for Nd. No measured shift was compared for P.", "limits": "There is no silicon channel, gate metal or fixed charge, and the layer was put at the interface by hand. The potentials have no explicit long-range electrostatics. PET-MAD's energies favour large dipoles more than r²SCAN's do, so it probably exaggerates differences between layers. The slab's free faces can set its gap. The melt's height is fixed by an assumed volume for each oxide, which the added thickness mostly repeats.", "note": "This is one small glass. Its step scatters from glass to glass by 0.6 to 1.2 V, depending on the layer, so only the mean of many is a prediction. A state's shares are as our DFT code divides it among the atoms, and another division would give other shares.", "caution": "Some of these results are doubtful; see the notes after them.", "zero_of_the_shifts": "The blank only adds HfO₂ to HfO₂, which should shift nothing, yet its vacuum step lies 0.26 ± 0.05 V from that of the stack with no layer, for an unknown cause. So the zero of these shifts is unsure by about that much, and those from the blank were mostly more negative than the measured ones.", "threshold_shift_of_all_cells_V": {"mean": -0.519, "standard_error": 0.081, "cells": 128, "mean_from_the_stack_with_no_layer": -0.254}, "r2SCAN": {"vacuum_step_hafnia_less_silica_eV": -1.657, "slab_gap_eV": 4.185, "highest_filled_state_shares": {"Si": 0.0, "O": 0.94, "Hf": 0.06, "P": 0.0, "Nd": 0.0}, "lowest_empty_state_shares": {"Si": 0.0, "O": 0.39, "Hf": 0.61, "P": 0.0, "Nd": 0.0}, "threshold_shift_V": 0.149, "largest_force_left_eV_per_angstrom": 0.108, "dopants": {"Nd": {"effective_coordination_number": 5.43, "oxygen_bond_angstrom": 2.396, "share_of_its_oxygens_on_Si": 0.53, "share_of_its_oxygens_on_Hf": 0.26}, "P": {"effective_coordination_number": 3.91, "oxygen_bond_angstrom": 1.535, "share_of_its_oxygens_on_Si": 0.31, "share_of_its_oxygens_on_Hf": 0.25}}, "Si_O_Si_bridges": 40, "oxygens_on_one_Si": 16, "O_O_bonds": 0}, "structure_from_the_learned_potentials": {"cell_angstrom": [10.5, 10.5, 30.0], "elements": "Si O O O O O O Si O Si O O Si O Si Si O O O O O O O Si O Si Si Si O Si O O Si O Si O O O Si Si O O O O O O Si Si O O O O O O Si Si O O O O O Si Si O O O O Si O Si O Si O Hf Hf O Hf Hf Hf O O Hf Hf O O Hf Hf O Hf O O O O O O O Hf O Hf Hf O O O Hf O O O O O O Hf O O Hf O O O Hf O O O Hf O O O Hf O Hf O O O O O O O Hf Hf O Hf Hf O O O O O P O Nd O Nd O O O O Nd P P O O O O Nd O O P O O O", "tags": "000101010101000101100110101010011100000101101001111000110010110010111110122221212221221211212122211112212211221111111222222112211121212112212111111111111111111111111111", "positions_angstrom": [[4.192, 7.309, 6.297], [10.113, 2.678, 6.973], [5.676, 0.878, 5.175], [2.629, 4.082, 12.679], [7.445, 2.252, 6.68], [2.073, 6.538, 12.931], [2.158, 2.069, 6.451], [5.998, 5.515, 11.038], [2.629, 6.923, 6.069], [5.386, 1.038, 17.259], [1.363, 6.406, 8.397], [0.934, 5.257, 10.903], [7.486, 5.762, 8.631], [6.693, 7.176, 8.518], [5.198, 10.013, 5.994], [8.611, 0.261, 9.812], [8.448, 8.192, 6.43], [7.38, 5.212, 10.173], [0.012, 7.655, 10.342], [10.499, 6.681, 6.03], [5.989, 3.708, 5.307], [3.643, 2.894, 10.52], [2.604, 7.207, 10.486], [3.377, 1.341, 7.247], [9.754, 9.233, 12.636], [1.363, 6.176, 6.77], [1.521, 8.946, 16.074], [5.959, 2.256, 6.057], [6.261, 6.815, 11.983], [1.162, 3.162, 7.133], [6.44, 9.789, 7.015], [8.344, 5.252, 14.67], [1.2, 6.573, 9.967], [10.139, 10.271, 10.365], [8.837, 1.728, 7.278], [5.156, 6.067, 5.937], [8.263, 9.516, 8.833], [6.666, 4.734, 7.677], [5.213, 7.354, 9.135], [9.123, 4.127, 13.85], [4.788, 8.552, 5.391], [4.054, 8.183, 12.554], [4.908, 5.941, 9.893], [4.737, 2.256, 7.157], [6.291, 9.487, 12.573], [1.644, 3.34, 8.688], [6.424, 5.077, 6.083], [5.536, 8.291, 11.868], [7.942, 0.751, 11.179], [1.637, 9.077, 11.872], [6.361, 1.021, 15.98], [8.926, 6.031, 7.948], [8.643, 1.626, 8.885], [3.774, 10.405, 6.663], [3.977, 3.383, 12.038], [0.135, 8.987, 11.243], [4.245, 7.67, 7.894], [7.83, 5.786, 5.582], [5.27, 8.529, 10.256], [1.404, 4.589, 6.446], [0.525, 1.516, 14.446], [2.622, 7.768, 12.017], [8.938, 6.659, 6.437], [8.978, 0.225, 6.665], [4.323, 2.272, 17.359], [2.813, 1.052, 8.744], [8.374, 3.182, 12.812], [2.334, 2.282, 9.744], [1.293, 1.912, 10.882], [1.371, 5.132, 12.481], [5.333, 4.312, 11.884], [8.029, 9.513, 7.223], [6.9, 6.565, 19.513], [9.586, 1.514, 24.398], [4.339, 9.347, 23.298], [0.84, 7.908, 24.822], [6.088, 1.512, 24.399], [0.939, 4.341, 18.208], [9.586, 6.763, 24.397], [2.169, 9.666, 19.023], [2.588, 8.23, 23.005], [7.836, 9.35, 23.301], [2.588, 6.76, 24.394], [4.154, 4.195, 21.193], [0.834, 5.467, 24.764], [0.838, 4.096, 23.296], [9.915, 5.738, 20.786], [7.832, 5.47, 24.771], [2.785, 0.125, 20.704], [0.787, 9.894, 21.165], [7.839, 2.662, 24.825], [7.83, 9.592, 21.165], [6.088, 2.982, 23.009], [0.721, 8.2, 17.219], [7.839, 7.911, 24.825], [4.337, 7.908, 24.823], [7.836, 4.1, 23.299], [2.851, 4.384, 19.005], [8.736, 5.068, 16.613], [0.868, 0.903, 18.176], [1.377, 2.621, 17.156], [2.588, 2.98, 23.004], [4.336, 2.659, 24.823], [6.116, 0.183, 20.644], [7.833, 0.22, 24.773], [9.576, 0.26, 22.814], [4.443, 9.503, 21.124], [7.847, 3.582, 17.502], [0.84, 2.658, 24.822], [2.583, 0.256, 22.812], [2.56, 5.736, 20.65], [8.811, 8.419, 14.822], [4.292, 6.641, 20.466], [4.124, 2.9, 19.397], [5.643, 8.683, 15.523], [9.587, 4.64, 19.066], [10.098, 6.875, 13.26], [0.838, 9.346, 23.297], [9.586, 8.234, 23.01], [6.083, 0.259, 22.813], [0.834, 0.217, 24.766], [4.338, 4.097, 23.296], [2.584, 5.506, 22.812], [2.255, 1.691, 19.511], [5.989, 3.779, 19.463], [6.088, 6.76, 24.398], [6.082, 5.509, 22.811], [5.812, 5.394, 20.72], [9.903, 1.951, 19.405], [1.268, 6.24, 18.988], [4.338, 0.217, 24.769], [8.156, 6.888, 17.376], [6.089, 8.233, 23.01], [0.916, 7.144, 21.122], [9.575, 5.51, 22.812], [8.082, 3.201, 19.442], [9.388, 0.343, 20.678], [9.587, 2.984, 23.01], [2.588, 1.51, 24.396], [0.73, 8.291, 19.289], [4.337, 5.466, 24.768], [9.968, 9.933, 18.931], [7.958, 4.551, 21.094], [0.863, 4.415, 21.144], [7.691, 1.598, 20.697], [7.862, 7.465, 18.786], [8.657, 0.83, 14.394], [6.447, 1.059, 13.224], [4.465, 1.463, 20.753], [7.779, 9.628, 16.391], [4.015, 10.481, 14.681], [0.178, 5.103, 16.606], [0.168, 4.328, 13.275], [9.196, 7.424, 19.61], [2.759, 1.907, 15.265], [9.958, 8.202, 13.874], [4.342, 9.399, 15.724], [4.349, 2.258, 13.139], [4.427, 10.163, 17.111], [0.768, 8.739, 14.612], [6.127, 0.86, 18.68], [10.05, 1.633, 12.133], [9.674, 0.987, 16.638], [7.308, 8.854, 18.597], [9.693, 1.584, 15.241], [1.685, 0.042, 16.418], [9.36, 3.114, 15.248], [3.103, 8.443, 15.857]]}, "structure_after_r2SCAN": {"cell_angstrom": [10.5, 10.5, 30.0], "elements": "Si O O O O O O Si O Si O O Si O Si Si O O O O O O O Si O Si Si Si O Si O O Si O Si O O O Si Si O O O O O O Si Si O O O O O O Si Si O O O O O Si Si O O O O Si O Si O Si O Hf Hf O Hf Hf Hf O O Hf Hf O O Hf Hf O Hf O O O O O O O Hf O Hf Hf O O O Hf O O O O O O Hf O O Hf O O O Hf O O O Hf O O O Hf O Hf O O O O O O O Hf Hf O Hf Hf O O O O O P O Nd O Nd O O O O Nd P P O O O O Nd O O P O O O", "tags": "000101010101000101100110101010011100000101101001111000110010110010111110122221212221221211212122211112212211221111111222222112211121212112212111111111111111111111111111", "positions_angstrom": [[4.192, 7.309, 6.297], [10.113, 2.678, 6.973], [5.676, 0.878, 5.175], [2.697, 4.143, 12.643], [7.445, 2.252, 6.68], [2.141, 6.608, 12.891], [2.158, 2.069, 6.451], [6.042, 5.54, 11.04], [2.629, 6.923, 6.069], [5.492, 1.217, 16.969], [1.363, 6.406, 8.397], [0.985, 5.324, 10.873], [7.486, 5.762, 8.631], [6.693, 7.176, 8.518], [5.198, 10.013, 5.994], [8.616, 0.264, 9.79], [8.448, 8.192, 6.43], [7.411, 5.22, 10.171], [0.089, 7.76, 10.276], [10.499, 6.681, 6.03], [5.989, 3.708, 5.307], [3.687, 2.954, 10.451], [2.67, 7.252, 10.446], [3.377, 1.341, 7.247], [9.88, 9.396, 12.55], [1.363, 6.176, 6.77], [1.649, 9.046, 15.894], [5.959, 2.256, 6.057], [6.298, 6.846, 11.972], [1.162, 3.162, 7.133], [6.44, 9.789, 7.015], [8.365, 5.356, 14.454], [1.248, 6.639, 9.952], [10.185, 10.365, 10.278], [8.837, 1.728, 7.278], [5.156, 6.067, 5.937], [8.263, 9.516, 8.833], [6.666, 4.734, 7.677], [5.213, 7.354, 9.135], [9.171, 4.216, 13.679], [4.788, 8.552, 5.391], [4.113, 8.238, 12.539], [4.931, 5.948, 9.907], [4.737, 2.256, 7.157], [6.356, 9.525, 12.545], [1.644, 3.34, 8.688], [6.424, 5.077, 6.083], [5.594, 8.332, 11.851], [7.953, 0.752, 11.157], [1.745, 9.17, 11.766], [6.448, 1.143, 15.676], [8.926, 6.031, 7.948], [8.643, 1.626, 8.885], [3.774, 10.405, 6.663], [4.015, 3.428, 11.969], [0.241, 9.099, 11.154], [4.245, 7.67, 7.894], [7.83, 5.786, 5.582], [5.296, 8.546, 10.239], [1.404, 4.589, 6.446], [0.537, 1.599, 14.219], [2.692, 7.837, 11.968], [8.938, 6.659, 6.437], [8.978, 0.225, 6.665], [4.37, 2.397, 17.023], [2.813, 1.052, 8.744], [8.455, 3.28, 12.611], [2.357, 2.296, 9.743], [1.382, 1.932, 10.934], [1.444, 5.202, 12.439], [5.391, 4.323, 11.879], [8.029, 9.513, 7.223], [6.936, 6.812, 19.278], [9.669, 1.694, 24.1], [4.422, 9.527, 22.998], [0.923, 8.088, 24.523], [6.17, 1.692, 24.1], [0.978, 4.484, 17.903], [9.669, 6.943, 24.098], [2.261, 9.815, 18.768], [2.671, 8.41, 22.706], [7.919, 9.53, 23.002], [2.671, 6.94, 24.096], [4.212, 4.356, 20.889], [0.917, 5.647, 24.465], [0.92, 4.276, 22.997], [10.001, 5.888, 20.469], [7.915, 5.65, 24.472], [2.882, 0.303, 20.409], [0.87, 10.065, 20.88], [7.921, 2.842, 24.526], [7.918, 9.776, 20.879], [6.171, 3.162, 22.71], [0.829, 8.311, 17.028], [7.922, 8.091, 24.526], [4.42, 8.088, 24.524], [7.919, 4.28, 23.0], [2.904, 4.556, 18.684], [8.759, 5.269, 16.391], [0.94, 1.062, 17.903], [1.422, 2.757, 16.858], [2.67, 3.16, 22.705], [4.418, 2.839, 24.524], [6.215, 0.363, 20.324], [7.916, 0.401, 24.474], [9.658, 0.441, 22.515], [4.541, 9.689, 20.832], [7.839, 3.772, 17.222], [0.923, 2.838, 24.524], [2.666, 0.436, 22.514], [2.627, 5.878, 20.359], [9.01, 8.553, 14.765], [4.339, 6.804, 20.169], [4.185, 3.078, 19.064], [5.761, 8.763, 15.396], [9.615, 4.79, 18.749], [10.155, 7.015, 13.094], [0.921, 9.526, 22.998], [9.669, 8.415, 22.71], [6.166, 0.44, 22.514], [0.917, 0.398, 24.467], [4.42, 4.278, 22.997], [2.667, 5.686, 22.513], [2.326, 1.866, 19.229], [6.034, 3.985, 19.155], [6.171, 6.94, 24.099], [6.164, 5.689, 22.512], [5.869, 5.573, 20.422], [9.962, 2.122, 19.107], [1.232, 6.354, 18.776], [4.421, 0.397, 24.47], [8.184, 7.11, 17.136], [6.171, 8.413, 22.711], [0.997, 7.308, 20.875], [9.658, 5.69, 22.513], [8.111, 3.359, 19.142], [9.468, 0.534, 20.397], [9.67, 3.164, 22.71], [2.67, 1.691, 24.097], [0.797, 8.468, 19.07], [4.42, 5.646, 24.469], [10.055, 10.098, 18.676], [8.027, 4.723, 20.789], [0.931, 4.554, 20.859], [7.762, 1.779, 20.443], [7.915, 7.687, 18.547], [8.676, 0.922, 14.176], [6.463, 1.124, 13.123], [4.564, 1.634, 20.405], [7.821, 9.757, 16.161], [4.123, 10.563, 14.548], [0.207, 5.264, 16.326], [0.238, 4.436, 13.225], [9.248, 7.606, 19.361], [2.787, 1.964, 14.977], [10.09, 8.325, 13.749], [4.468, 9.497, 15.596], [4.37, 2.274, 13.049], [4.607, 10.284, 16.968], [0.955, 8.803, 14.421], [6.294, 1.148, 18.37], [10.008, 1.662, 12.012], [9.709, 1.055, 16.41], [7.386, 9.09, 18.357], [9.713, 1.675, 15.023], [1.779, 0.155, 16.184], [9.37, 3.192, 15.068], [3.237, 8.541, 15.763]]}, "notes_on_the_results": {"known_limit": "Where our DFT code holds a lanthanide's 4f shell in the core, it uses pslibrary's PAW files with an added f projector. That projector was set by agreement with VASP, so a repeat in VASP isn't wholly independent. "}, "run_times": ["melt and quench of 2 cells with the learned potential PET-MAD, 64 runs (168 atoms): 2,090 to 5,038 s each on 4 vCPUs (AMD EPYC, Intel Xeon).", "r²SCAN relaxation in our DFT code, 128 runs (168 atoms): 156 to 801 s each on 16 vCPUs (AMD EPYC, Intel Xeon).", "HSE06 single point in our DFT code, 4 runs (168 atoms): 459 to 855 s each on 16 vCPUs (AMD EPYC, Intel Xeon)."]}